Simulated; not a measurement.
{"formula": "Ca3Pd9B2As", "space_group": "P-3m1", "property": "relaxed structure and formation energy", "method": {"name": "r²SCAN", "program": "dft", "known_error": "On alloys and other crystals with few anions or none in our tests, it missed measured formation enthalpies by 0.05 eV per atom and volumes by 1.5% on average. Its competing phases and elements may have used any of our builds. Put on one zero, their energies agreed within 0.13 meV per atom in nine of ten, but about one magnetic run in fifty ended in another state."}, "notes": ["A learned potential took the relaxation's first steps, and DFT finished it. No distortion of lower symmetry was looked for, except any that an order of spins or orbitals brings, so the crystal may be unstable against one.", "The hull is built from a list of measured and predicted phases of these elements, in the same method. Most of those were relaxed by a learned potential and then loosely by DFT, which in a few left the potential's cell as it was.", "In our tests the cohesive energies of 22 transition metals missed by 0.4 eV per atom on average, and a compound carries its elements' errors in proportion.", "The states at the Fermi level are averaged over about 0.1 eV.", "A label such as Ca1 counts that element's sites, in the structure's order.", "Our list of phases has no other structure of this formula, so none was compared."], "structure": {"cell": {"a": 5.834, "c": 8.685}, "sites": [["Ca", "1a", 0, 0, 0], ["Ca", "2d", "1/3", "2/3", 0.376], ["Pd", "3e", 0.5, 0, 0], ["Pd", "6i", 0.1648, 0.8352, 0.7185], ["B", "2d", "1/3", "2/3", 0.8517], ["As", "1b", 0, 0, 0.5]], "relaxed_in": "r²SCAN", "before_relaxation": {"source": "a calculated one from the Alexandria database", "space_group": "P-3m1", "cell": {"a": 5.911, "c": 8.691}, "sites": [["Ca", "1a", 0, 0, 0], ["Ca", "2d", "1/3", "2/3", 0.3722], ["Pd", "3e", 0.5, 0, 0], ["Pd", "6i", 0.1652, 0.8348, 0.7171], ["B", "2d", "1/3", "2/3", 0.8517], ["As", "1b", 0, 0, 0.5]]}}, "values": {"formation_energy_eV_per_atom": -0.635, "energy_above_hull_meV_per_atom": 54, "cohesive_energy_eV_per_atom": 4.53, "band_gap_eV": 0.0, "states_at_fermi_level_per_eV_per_atom": 0.18, "unenhanced_sommerfeld_coefficient_mJ_per_K2_per_mol_of_atoms": 0.42, "density_g_per_cm3": 7.62, "volume_Å3_per_atom": 17.07, "magnetic_order": "none", "dimensions_of_bonding": 3, "is_polar": false, "nearest_neighbours_Å": {"Pd–B": 2.06, "Pd–As": 2.52, "Ca–Pd": 2.92}, "neighbours": {"Ca1": "12 Pd (6 at 2.92 and 6 at 2.96 Å) [cuboctahedron]", "Ca2": "12 Pd (6 at 3.03, 3 at 3.43 and 3 at 3.67 Å) and 3 As at 3.54 Å", "Pd1": "2 B at 2.12 Å (180° apart), 8 Pd (4 at 2.92 and 4 at 2.97 Å) and 4 Ca (2 at 2.92 and 2 at 3.67 Å)", "Pd2": "1 B at 2.06 Å, 1 As at 2.52 Å (B–Pd–As 165°), 6 Pd (2 at 2.88, 2 at 2.95 and 2 at 2.97 Å) and 4 Ca (1 at 2.96, 2 at 3.03 and 1 at 3.43 Å)", "B": "6 Pd (3 at 2.06 and 3 at 2.12 Å) [BPd₆ octahedron]", "As": "6 Pd at 2.52 Å and 6 Ca at 3.54 Å"}, "shortest_distances_of_other_pairs_Å": {"Ca–B": 3.61, "Ca–Ca": 4.0}, "lowest_mixture_of_other_formulas": [{"formula": "Ca2Pd6B", "space_group": "Fm-3m", "share_of_atoms": 0.718, "formation_energy_eV_per_atom": -0.699, "structure_is_from": "Alexandria"}, {"formula": "CaPd3As2", "space_group": "C2/m", "share_of_atoms": 0.2, "formation_energy_eV_per_atom": -0.775, "structure_is_from": "Alexandria"}, {"formula": "CaB6", "space_group": "Pm-3m", "share_of_atoms": 0.05, "formation_energy_eV_per_atom": -0.477, "structure_is_from": "the Materials Project"}, {"formula": "Pd2B", "space_group": "Pnnm", "share_of_atoms": 0.032, "formation_energy_eV_per_atom": -0.277, "structure_is_from": "the Materials Project"}], "energy_above_that_mixture_meV_per_atom": 54}, "notes_on_the_results": {"notes": ["Through its 3 As, Ca2 shares edges with 3 Ca, and corners with 9 Ca (Ca–As–Ca 111 to 180°). That count leaves out Pd and B.", "The formation energy is relative to fcc Ca, fcc Pd (ferromagnetic in r²SCAN, unlike the real metal; the moments lower that metal by about 10 meV per Pd atom), α-rhombohedral B and black As (not its usual form).", "No lower state came from starting with parallel spins."]}, "run_times": {"relaxation_and_ground_state": ["The learned potential PET-MAD, first guess at the structure, which DFT may not use (15 atoms): 18 s on 4 vCPUs (AMD EPYC).", "r²SCAN single point, 4 runs (15 atoms): from 15 s (36 k-points, spin-polarised) to 51 s (144 k-points, spin-polarised, light settings) on 4 vCPUs (Intel Xeon), summing to 1.8 min.", "r²SCAN single point (15 atoms, 450 k-points): 23 s on 16 vCPUs (Intel Xeon).", "r²SCAN relaxation (15 atoms, 240 k-points, 5 steps): 16 s on 16 vCPUs (Intel Xeon).", "r²SCAN single point with band energies (15 atoms, 240 k-points, bands at 117 k-points): 23 s on 16 vCPUs (Intel Xeon).", "Together these used 25 vCPU-minutes."]}}